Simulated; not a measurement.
{"formula": "La2Cu2O5", "space_group": "P4_2/m", "property": "altermagnetism and spin splitting", "method": {"name": "r²SCAN+U (U = 3 eV on Cu)", "program": "dft", "known_error": "Its classing of a given order agreed with a second analysis for all 137 antiferromagnets in our tests, so it is as sure as the calculated order and structure."}, "notes": ["These values belong to the calculated collinear order, which may well not be the real one, and another order would have others.", "The remaining notes are on the crystal's structure and ground state.", "In our tests on ten oxides and oxychlorides of divalent Cu, the gap in r²SCAN with a U missed measured ones by 0.4 eV on average, and was from 1.0 too narrow to 0.4 too wide.", "r²SCAN+U can choose the wrong magnetic order, or give one to a crystal that really has none."], "caution": "The crystal's structure or ground state is in some doubt; see the notes after the results.", "values": {"is_altermagnet": false, "largest_spin_moment_within_a_sphere_μB": 0.6, "best_other_order_less_best_altermagnet_meV_per_magnetic_atom": -15}, "structure": {"cell": {"a": 6.641, "c": 5.558}, "sites": [["La", "4j", 0.1077, 0.268, 0], ["Cu", "4j", 0.4136, 0.6819, 0], ["O", "2e", 0, 0, 0.25], ["O", "8k", 0.2148, 0.5946, 0.2424]], "relaxed_in": "r²SCAN+U (U = 3 eV on Cu)", "starting_structure": "a calculated one from the Alexandria database"}, "ground_state": {"method": "r²SCAN+U", "program": "dft", "energy_above_hull_meV_per_atom": 24, "magnetic_order": "antiferromagnetic"}, "notes_on_the_results": {"notes": ["In the calculated order, spins are parallel out to 2.67 Å, and opposed in half of the Cu–Cu pairs at 3.36 Å and in all at 4.38 Å. The real crystal's pattern can be another.", "It isn't an altermagnet, since a translation takes one spin's atoms to the other's, which makes the two spins' bands the same at every k-point. Of the orders that were searched, the best altermagnet lies 15 meV per Cu higher. That compares the best order of each sort on the structure and k-points of the search's rougher runs, and so leaves out what each gains by relaxing.", "The remaining notes are on the crystal's structure and ground state.", "Another structure of this formula, a measured one (COD 2005541) in space group Pbam, lies 6 meV per atom below the crystal."]}}